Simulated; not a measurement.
{"formula": "CuSeO3·2H2O", "space_group": "P2_12_12_1", "property": "piezoelectric response", "method": {"name": "r²SCAN, from the Berry phases and stresses of strained cells, the Born charges and the vibrations at Γ, at 0 K, with those charges from Berry phases, and with the electronic permittivity in HSE06, in its magnetic order", "program": "dft", "known_error": "In our tests of r²SCAN on three crystals like wurtzite, d₃₃ was 2 to 20% from the measured one, and a soft crystal's coefficients, or those whose electrons' and atoms' parts largely cancel, can be much further off; none of those tests was on a magnet."}, "notes": ["Perturbation theory here doesn't take r²SCAN with spin, so the electronic permittivity, on which k² and g rest in part, is HSE06's. In our tests HSE06's electronic permittivity was 5% below the measured one in MnO, and 7 to 25% below PBEsol+U's in four oxides. The H nuclei's zero-point motion is left out, and can change the response greatly where a hydrogen bond is short or a group of atoms turns easily.", "The coefficients are the independent ones of one domain, in Voigt's notation, with x along a and y in the plane of a and b. e is for a held strain, and d for a free crystal. Both change sign in the inverted crystal.", "The remaining notes are on the crystal's structure and ground state.", "r²SCAN can choose the wrong magnetic order, or give one to a crystal that really has none."], "caution": "The crystal's structure or ground state is in some doubt; see the notes after the results.", "values": {"largest_longitudinal_e_C_per_m2": 0.1, "largest_longitudinal_d_pC_per_N": 1.6, "largest_shear_d_pC_per_N": 7.3, "size_of_hydrostatic_d_pC_per_N": 0.0, "largest_longitudinal_g_mV_m_per_N": 32.9, "largest_thickness_coupling_k2_percent": 0.3, "largest_shear_thickness_coupling_k2_percent": 1.2, "largest_clamped_film_e31f_C_per_m2": 0.24, "largest_harvesting_figure_GPa": 1.0, "e_C_per_m2": {"e14": 0.0, "e25": -0.02, "e36": -0.24}, "d_pC_per_N": {"d14": 0.2, "d25": -1.0, "d36": -7.3}, "elastic_constants_GPa": {"C11": 65.1, "C12": 47.5, "C13": 41.8, "C22": 81.7, "C23": 35.3, "C33": 53.2, "C44": 17.6, "C55": 22.6, "C66": 32.9}}, "structure": {"cell": {"a": 6.604, "b": 7.367, "c": 9.175}, "sites": [["Cu", "4a", 0.2275, 0.0381, 0.0971], ["H", "4a", 0.0103, 0.449, 0.1576], ["H", "4a", 0.0691, 0.6476, 0.1809], ["H", "4a", 0.121, 0.3158, 0.9439], ["H", "4a", 0.1904, 0.624, 0.541], ["Se", "4a", 0.0223, 0.7911, 0.8597], ["O", "4a", 0.0018, 0.9793, 0.9685], ["O", "4a", 0.019, 0.8915, 0.6903], ["O", "4a", 0.0463, 0.064, 0.3102], ["O", "4a", 0.188, 0.2958, 0.0399], ["O", "4a", 0.223, 0.2176, 0.6382]], "relaxed_in": "r²SCAN", "starting_structure": "a measured one from the Crystallography Open Database"}, "ground_state": {"method": "r²SCAN", "program": "dft", "energy_above_hull_meV_per_atom": 0, "magnetic_order": "antiferromagnetic"}, "notes_on_the_results": {"notes": ["The longitudinal e is largest in size along (x, y, z) = (0.58, 0.58, 0.58), at −0.10 C/m². Of that, −0.01 comes from the electrons with the atoms held, and −0.09 from the atoms' shifts.", "A plate's most nearly longitudinal thickness vibration has a coupling k² of up to 0.3%, with the plate's normal along (x, y, z) = (0.55, 0.55, 0.63). Along it, the static permittivity with the cell held is 5.4, and the stiffness against stretching is 80 GPa. A shear thickness vibration's k² is up to 1.2%, with the normal along (x, y, z) = (0.00, 0.69, 0.72). Its motion is along (x, y, z) = (1.00, 0.00, 0.00), with an e of 0.13 C/m² in size and a stiffness at zero field of 27.6 GPa. The static permittivity along that normal is 5.7.", "In a film that its substrate holds in the plane, the transverse coefficient e₃₁,f, which is the charge on its faces for a stretch in the plane, is up to 0.24 C/m² in size, with the film's normal along c. With that normal, e₃₁,f is −0.24 C/m² for a stretch along (x, y, z) = (0.71, 0.71, 0.00), against +0.24 for one across that. Of the −0.24, −0.01 comes from the electrons with the atoms held, and −0.23 from the atoms' shifts. The harvesting figure e₃₁,f²/ε is up to 1.0 GPa, with the normal along c, where the film's relative permittivity is 6.3.", "In size, the largest longitudinal d is 1.6 pC/N, along (x, y, z) = (0.58, 0.58, 0.58). The largest voltage coefficient g of a plate with electrodes on its faces, which is d over the free crystal's permittivity, both along its normal, is 32.9 mV m/N, along (x, y, z) = (0.60, 0.60, 0.54). The largest shear coefficient of any cut is 7.3 pC/N in size, with the field along c, and the shear in the plane normal to the field. The crystal isn't polar, so an equal pressure on all sides gives no polarisation.", "For comparison, the crystal was relaxed again and calculated wholly in PBEsol, with a U of 7 eV on Cu. Its volume there is 2.3% smaller. Its gap on the k-mesh is then 2.14 eV. That gives a largest longitudinal e of 0.10 C/m² and d of 1.3 pC/N. That relaxation, and any run in PBEsol with phonons or Berry phases, count in this record's times, but not in its values.", "The remaining notes are on the crystal's structure and ground state.", "Without a U, the gap in r²SCAN of a compound with moments on an open d shell can be several times too narrow."]}, "run_times": {"this_property": ["r²SCAN finite-difference Γ-point phonons with their ground state (44 atoms, 36 k-points, spin-polarised): 73 min on 16 vCPUs (Intel Xeon).", "r²SCAN single point with Berry-phase polarisation, 74 runs (44 atoms, spin-polarised): from 51 s (80 k-points) to 2.7 min (100 k-points) on 16 vCPUs, summing to 2.0 h.", "HSE06 single point (44 atoms, 12 k-points, spin-polarised): 2.4 min on 16 vCPUs (Intel Xeon).", "HSE06 DFPT permittivity and Born charges with their ground state (44 atoms, 12 k-points, further k-points of its own for the field's response, spin-polarised): 17 min on 32 vCPUs (Intel Xeon).", "PBEsol+U single point, 3 runs (44 atoms, spin-polarised): from 18 s (24 k-points) to 58 s (96 k-points) on 16 vCPUs (Intel Xeon), summing to 99 s.", "PBEsol+U search for the lowest filling of the orbitals (44 atoms, 8 k-points, spin-polarised, light settings): 58 s on 4 vCPUs (Intel Xeon).", "PBEsol+U relaxation (44 atoms, 24 k-points, spin-polarised, 7 steps): 35 s on 16 vCPUs (Intel Xeon).", "PBEsol+U single point with band energies, 3 runs (44 atoms, 96 k-points, spin-polarised): from 50 s (bands at 30 k-points) to 98 s (bands at 35 k-points) on 16 vCPUs (Intel Xeon), summing to 3.7 min.", "PBEsol+U DFPT Γ-point phonons, permittivity and Born charges with their ground state (44 atoms, 36 k-points, further k-points of its own for the field's response, spin-polarised): 21 min on 16 vCPUs (Intel Xeon).", "PBEsol+U single point with Berry-phase polarisation, 7 runs (44 atoms, 48 k-points, spin-polarised): 33 to 80 s each on 16 vCPUs (Intel Xeon), summing to 6.2 min.", "Together these used 69 vCPU-hours."]}}